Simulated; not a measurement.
{"formula": "Cu3MgScSe4", "space_group": "P-43m", "property": "electronic permittivity and Born charges", "method": {"name": "HSE06 perturbation theory, with the ions held, on the structure from r²SCAN", "program": "dft", "known_error": "In our tests of HSE06 on 19 crystals without moments, the electronic permittivity was typically 2% from the measured one, and at worst 35% too low."}, "notes": ["The indices and the reflectance, at normal incidence, hold well below the gap and above the vibrations, and the polarisability is by Clausius and Mossotti's relation.", "Tensors have x along a and y in the plane of a and b, and a Born tensor is that of the atom at its site's listed position, with a row for each direction of the field.", "The structure's stability wasn't tested in HSE06.", "The remaining notes are on the crystal's structure and ground state.", "r²SCAN puts Cu's and Ag's filled d levels too high, so such a compound's gap is typically 0.6 to 1.1 eV too narrow, and can close."], "structure": {"cell": {"a": 5.816}, "sites": [["Cu", "3c", 0, 0.5, 0.5], ["Mg", "1a", 0, 0, 0], ["Sc", "1b", 0.5, 0.5, 0.5], ["Se", "4e", 0.252, 0.252, 0.252]], "relaxed_in": "r²SCAN", "starting_structure": "a calculated one from the Alexandria database"}, "values": {"electronic_permittivity": 5.97, "refractive_index": 2.44, "principal_refractive_indices": [2.444, 2.444, 2.444], "birefringence": 0.0, "reflectance_below_the_gap": 0.176, "electronic_polarisability_Å3_per_formula_unit": 29.3, "electronic_permittivity_tensor": [[5.97, 0, 0], [0, 5.97, 0], [0, 0, 5.97]], "born_charges_e": [{"site": "Cu", "mean": 0.7, "tensor": [[0.65, 0, 0], [0, 0.73, 0], [0, 0, 0.73]]}, {"site": "Mg", "mean": 2.52}, {"site": "Sc", "mean": 2.33}, {"site": "Se", "mean": -1.74, "tensor": [[-1.74, -0.56, -0.56], [-0.56, -1.74, -0.56], [-0.56, -0.56, -1.74]]}]}, "ground_state": {"method": "r²SCAN", "program": "dft", "energy_above_hull_meV_per_atom": 96, "magnetic_order": "none"}, "run_times": {"this_property": ["HSE06 single point (9 atoms, 3×3×3 k-mesh): 10 s on 16 vCPUs (Intel Xeon).", "HSE06 DFPT permittivity and Born charges with their ground state (9 atoms, 3×3×3 k-mesh, further k-points of its own for the field's response): 89 s on 16 vCPUs (Intel Xeon).", "Together these used 26 vCPU-minutes."]}}